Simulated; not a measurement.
{"formula": "SrCaS2", "space_group": "R-3m", "property": "electronic permittivity and Born charges", "method": {"name": "HSE06 perturbation theory, with the ions held, on the structure from r²SCAN+rVV10", "program": "dft", "known_error": "In our tests of HSE06 on 19 crystals without moments, the electronic permittivity was typically 2% from the measured one, and at worst 35% too low."}, "notes": ["The indices and the reflectance, at normal incidence, hold well below the gap and above the vibrations, and the polarisability is by Clausius and Mossotti's relation. A single permittivity is a mean over directions, and the single index and the reflectance follow from the mean electronic permittivity. The principal indices are listed lowest first, and the birefringence is their spread.", "Tensors have x along a and y in the plane of a and b, and a Born tensor is that of the atom at its site's listed position, with a row for each direction of the field.", "The structure's stability wasn't tested in HSE06.", "The remaining notes are on the crystal's structure and ground state.", "The gap in r²SCAN+rVV10 is typically 20 to 30% too narrow, by our tests."], "structure": {"cell": {"a": 4.133, "c": 20.271}, "sites": [["Sr", "3a", 0, 0, 0], ["Ca", "3b", 0, 0, 0.5], ["S", "6c", 0, 0, 0.2455]], "relaxed_in": "r²SCAN+rVV10", "starting_structure": "a calculated one from the Alexandria database"}, "values": {"electronic_permittivity": 4.35, "refractive_index": 2.09, "principal_refractive_indices": [2.085, 2.085, 2.087], "birefringence": 0.002, "reflectance_below_the_gap": 0.124, "electronic_polarisability_Å3_per_formula_unit": 12.6, "electronic_permittivity_tensor": [[4.35, 0, 0], [0, 4.35, 0], [0, 0, 4.36]], "born_charges_e": [{"site": "Sr", "mean": 2.37, "tensor": [[2.32, 0, 0], [0, 2.32, 0], [0, 0, 2.45]]}, {"site": "Ca", "mean": 2.31, "tensor": [[2.35, 0, 0], [0, 2.35, 0], [0, 0, 2.22]]}, {"site": "S", "mean": -2.34}]}, "ground_state": {"method": "r²SCAN+rVV10", "program": "dft", "energy_above_hull_meV_per_atom": 13, "magnetic_order": "none"}, "run_times": {"this_property": ["HSE06 single point (4 atoms, 36 k-points): 4 s on 16 vCPUs (AMD EPYC).", "HSE06 DFPT permittivity and Born charges with their ground state (4 atoms, 36 k-points, further k-points of its own for the field's response): 22 s on 16 vCPUs (AMD EPYC).", "Together these used 6.9 vCPU-minutes."]}}